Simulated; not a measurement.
{"formula": "Am2ZrTiO6", "space_group": "I4/m", "property": "electric field gradients and quadrupole couplings", "method": {"name": "r²SCAN+U (U = 1.4 eV on Ti)", "program": "dft", "known_error": "In our tests on 74 crystals, none a known magnet or with a U, 83 quadrupole couplings lay typically 10% from the measured ones, but small ones can be far off, and in four salts with nearly degenerate d orbitals Fe's Mössbauer splittings were mostly 1.6 to 3 times too large."}, "notes": ["The gradients are for atoms at rest. Vzz is the tensor's principal value of largest size. A coupling is the size of eQVzz/h, for the isotope's tabulated quadrupole moment Q (Stone, IAEA, INDC(NDS)-0833, 2021). A site's number counts its element's sites in the structure's order.", "Spin–orbit coupling is left out, which can move the gradients at and beside Am. In our tests it moved some heavy elements' by next to nothing, and Bi's in Bi₂Se₃ by over half.", "The gradients are those of the magnetic state, whose order, uneven filling of the orbitals or slight distortion can give a site a gradient or an asymmetry that the structure's symmetry forbids. Where it makes a site's atoms differ, the largest is given. An NQR line leaves out the hyperfine field of that order, which would split it.", "The remaining notes are on the crystal's structure and ground state.", "Nearly all the compounds of Am from which the hull is built are copies of like elements' compounds, so a missing competing phase is likelier than usual.", "A partly filled 5f shell has several states in r²SCAN, and a calculation can end in one that is up to 0.1 eV per atom above the lowest, with another gap and another ranking of the magnetic orders. In our tests against measurement, r²SCAN bound trivalent americium too weakly, by about 0.8 eV for each Am atom, and tetravalent by 0.4. So it can make americium divalent where it really isn't.", "The ground state's moments on americium are the spins alone, without the orbital moments that spin–orbit coupling brings. In trivalent americium, the usual kind, the orbital moment cancels the spin, so americium may really have no moment.", "r²SCAN puts the filled 5f levels of americium too high and the empty ones too low, which can close a gap, and then makes its magnetic order unreliable.", "r²SCAN+U can choose the wrong magnetic order, or give one to a crystal that really has none."], "caution": "Some of these results are doubtful; see the notes after them.", "structure": {"cell": {"a": 5.618, "c": 8.156}, "sites": [["Am", "4d", 0, 0.5, 0.25], ["Zr", "2a", 0, 0, 0], ["Ti", "2b", 0, 0, 0.5], ["O", "4e", 0, 0, 0.256], ["O", "8h", 0.1992, 0.3145, 0]], "relaxed_in": "r²SCAN+U (U = 1.4 eV on Ti)", "starting_structure": "a guess, made by putting other elements into another crystal's structure, with its cell estimated from like compounds, by learned potentials and a fit to DFT's volumes"}, "values": {"sites": {"Am": {"Vzz_1e21_V_per_m2": null}, "Zr": {"Vzz_1e21_V_per_m2": -0.03}, "Ti": {"Vzz_1e21_V_per_m2": -0.1, "asymmetry": 0.0, "Vzz_axis": "along c (towards a neighbouring O)", "isotope": "49Ti", "quadrupole_coupling_size_MHz": 0.625, "highest_NQR_line_MHz": 0.134}, "O1": {"Vzz_1e21_V_per_m2": -1.17, "asymmetry": 0.0, "isotope": "17O", "quadrupole_coupling_size_MHz": 0.724, "highest_NQR_line_MHz": 0.217}, "O2": {"Vzz_1e21_V_per_m2": -1.03, "asymmetry": 0.76, "isotope": "17O", "quadrupole_coupling_size_MHz": 0.638, "highest_NQR_line_MHz": 0.176}}}, "ground_state": {"method": "r²SCAN+U", "program": "dft", "energy_above_hull_meV_per_atom": 27, "magnetic_order": "ferromagnetic", "kind_of_order_is_decided_in_this_method": false}, "notes_on_the_results": {"notes": ["In 10²¹ V/m², Vzz comes out as −36.4 (asymmetry 0.00) at Am. That isn't given as a value, since the f shell may be partly filled, and this calculation can't be relied on for which of its orbitals are filled.", "At Zr, O1 and O2, a coarser mesh of k-points may change the gradient by up to a quarter, or by 0.04 × 10²¹ V/m² where it is small.", "At Zr the asymmetry comes out as 0.00, and 91Zr's coupling and highest NQR line as 0.125 and 0.037 MHz. Only Vzz is given as a value, and it shows only that the gradient is near zero, since in a metal so small a one may be mostly the k-mesh's noise.", "The remaining notes are on the crystal's structure and ground state.", "The magnetic order is undecided, since the lowest states are too close to rank with confidence.", "The gap depends on the order: in r²SCAN+U and on the same k-points, another state, with opposed spins and no net moment, has a gap of 0.21 eV.", "The electrons with a U may settle in several states, and this is the lowest that a search found in this cell.", "The crystal comes out as a metal with its U, which suits insulators: a U favours moments, and an order of charges or orbitals that would open a gap can be missed.", "Spin–orbit coupling takes the ground state's density of states at the Fermi level from 0.08 to 0.22 per eV per atom."]}, "run_times": {"this_property": ["r²SCAN+U single point with electric field gradients, 2 runs (10 atoms, spin-polarised): 44 s (12×12×12 k-mesh) and 98 s (15×15×15 k-mesh) on 16 vCPUs (Intel Xeon)."]}}